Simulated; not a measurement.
{"formula": "Na2RuNbO6", "space_group": "P2_1/c", "property": "Bader charges", "method": {"name": "r²SCAN, with Bader's analysis of the density", "program": "our DFT code", "known_error": "In our tests on over 100 crystals, our DFT code's and VASP's mean charges of an element differed by 0.01 e in the median, and by about 0.3 e at most, in perchlorates, where our DFT code's match a calculation with all the electrons."}, "notes": ["A Bader charge is not an oxidation state: in a salt it's usually smaller, and in an alloy it also counts how the atoms share the space.", "Our own script averages the atoms' charges, and gives any maximum of the density on a bond between two like atoms of a non-metal or metalloid to those atoms.", "Electrons between the atoms, as in an electride, count as an atom's unless the density has a maximum there.", "The remaining notes are on the crystal's structure and ground state.", "Without a U, r²SCAN can turn an insulating oxide or halide with moments into a metal.", "r²SCAN can give a metal moments that are too large, or that the real one lacks, and can choose the wrong order."], "caution": "The crystal's structure or ground state is in some doubt; see the notes after the results.", "structure": {"cell": {"a": 5.393, "b": 5.438, "c": 9.384, "beta": 125.05}, "sites": [["Na", "4e", 0.2464, 0.0275, 0.7498], ["Ru", "2a", 0, 0, 0], ["Nb", "2d", 0.5, 0, 0.5], ["O", "4e", 0.1742, 0.2122, 0.4685], ["O", "4e", 0.2566, 0.7072, 0.4682], ["O", "4e", 0.3093, 0.0121, 0.2472]], "relaxed_in": "r²SCAN", "starting_structure": "a calculated one from the Open Quantum Materials Database"}, "values": {"mean_charges_e": {"Na": 0.89, "Ru": 2.2, "Nb": 2.85, "O": -1.14}, "mean_basin_volumes_Å3": {"Na": 7.9, "Ru": 9.6, "Nb": 8.9, "O": 13.1}}, "ground_state": {"method": "r²SCAN", "program": "our DFT code", "energy_above_hull_meV_per_atom": 10, "magnetic_order": "antiferromagnetic"}, "notes_on_the_results": {"notes": ["The remaining notes are on the crystal's structure and ground state.", "The ground state leaves out spin–orbit coupling, which is strong on Ru, and can change or remove the moments, and with them the order and any gap."]}, "run_times": {"this_property": ["Our DFT code, r²SCAN single point with Bader charges (20 atoms, 392 k-points, spin-polarised): 92 s on 16 vCPUs (AMD EPYC)."]}}